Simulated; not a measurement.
{"formula": "TlInSn2Br6", "space_group": "R3", "property": "relaxed structure and formation energy", "method": {"name": "r²SCAN+rVV10", "program": "our DFT code"}, "notes": ["The values with spin–orbit coupling rest on a further run, with no atom moved. All the others leave it out. In our tests on six compounds, our DFT code and VASP differed by 0.01 eV per atom on average in the coupling's effect on the formation energy.", "The hull is built from a list of measured and predicted phases of these elements, in the same method. Most of those were relaxed by a learned potential and then loosely by DFT, which in a few left the potential's cell as it was.", "Without spin–orbit coupling, which lowers free atoms of Tl, Pb, Bi and Po, the cohesive energy is too high.", "A label such as Sn1 counts that element's sites, in the structure's order.", "The formation energy is relative to hcp Tl, fcc In, grey Sn and solid Br₂.", "Our list of phases has no other structure of this formula, so none was compared.", "Without spin–orbit coupling, the gap in r²SCAN+rVV10 of a halide of Tl or Pb is typically about 10% too narrow.", "With spin–orbit coupling a gap in r²SCAN+rVV10 is usually too narrow, so it needn't be nearer the real one than the gap without."], "caution": "Some of these results are doubtful; see the notes after them.", "values": {"formation_energy_eV_per_atom": -0.806, "energy_above_hull_meV_per_atom": 51, "cohesive_energy_eV_per_atom": 2.89, "band_gap_eV": 2.86, "gap_is_direct": false, "least_direct_gap_eV": 3.04, "density_g_per_cm3": 5.04, "volume_Å3_per_atom": 34.1, "magnetic_order": "none", "formation_energy_with_spin_orbit_eV_per_atom": -0.78, "band_gap_with_spin_orbit_eV": 2.68, "least_direct_gap_with_spin_orbit_eV": 2.86, "dimensions_of_bonding": 3, "is_polar": true, "nearest_neighbours_Å": {"Sn–Br": 2.77, "In–Br": 3.23, "Tl–Br": 3.33}, "neighbours": {"Tl": "6 Br (3 at 3.33 and 3 at 3.36 Å)", "In": "6 Br (3 at 3.23 and 3 at 3.37 Å)", "Sn1": "6 Br (3 at 2.77 and 3 at 3.23 Å)", "Sn2": "6 Br (3 at 2.77 and 3 at 3.25 Å)", "Br1": "2 Sn at 2.77 and 3.23 Å, 1 Tl at 3.36 Å and 1 In at 3.37 Å", "Br2": "2 Sn at 2.77 and 3.25 Å, 1 In at 3.23 Å and 1 Tl at 3.33 Å"}, "lowest_mixture_of_other_formulas": [{"formula": "TlSn2Br5", "space_group": "I4/mcm", "share_of_atoms": 0.48, "formation_energy_eV_per_atom": -0.884, "structure_is_from": "the Materials Project"}, {"formula": "InBr3", "space_group": "C2/m", "share_of_atoms": 0.24, "formation_energy_eV_per_atom": -1.007, "structure_is_from": "the Materials Project"}, {"formula": "TlInBr3", "space_group": "P-3", "share_of_atoms": 0.2, "formation_energy_eV_per_atom": -0.956, "structure_is_by_analogy": true}, {"formula": "Sn", "share_of_atoms": 0.08}], "energy_above_that_mixture_meV_per_atom": 51}, "structure": {"cell": {"a": 8.492, "c": 16.383}, "sites": [["Tl", "3a", 0, 0, 0], ["In", "3a", 0, 0, 0.497], ["Sn", "3a", 0, 0, 0.2474], ["Sn", "3a", 0, 0, 0.7446], ["Br", "9b", 0.0588, 0.4216, 0.5123], ["Br", "9b", 0.0673, 0.6476, 0.0179]], "relaxed_in": "r²SCAN+rVV10", "before_relaxation": {"source": "a calculated one from the Alexandria database", "space_group": "R3", "cell": {"a": 8.188, "c": 20.201}, "sites": [["Tl", "3a", 0, 0, 0], ["In", "3a", 0, 0, 0.4967], ["Sn", "3a", 0, 0, 0.2916], ["Sn", "3a", 0, 0, 0.7926], ["Br", "9b", 0.0296, 0.4151, 0.5427], ["Br", "9b", 0.0325, 0.6158, 0.0437]]}}, "notes_on_the_results": {"notes": ["DFT reaches this structure both by itself and after a learned potential has taken the relaxation's first steps. No distortion of lower symmetry was looked for, except any that an order of spins or orbitals brings, so the crystal may be unstable against one.", "The crystal's relaxation moved far from the starting structure.", "Through its 6 Br, Tl shares a face with 1 Sn, edges with 3 Sn, and corners with 6 In and 3 Sn. Through its 6 Br, In shares a face with 1 Sn, edges with 3 Sn, and corners with 6 Tl and 3 Sn. Through its 6 Br, Sn1 shares a face with 1 In, edges with 3 Tl, and corners with 3 In and 6 Sn (Sn–Br–Sn 136 to 140°). Through its 6 Br, Sn2 shares a face with 1 Tl, edges with 3 In, and corners with 3 Tl and 6 Sn (Sn–Br–Sn 136 to 140°).", "No moments survive from a start with parallel spins.", "The band gap is indirect, from Γ to a point near k = (0.04, 0.59, 0.56). The least direct gap lies at a point near k = (0.6, −0.58, 0.53). Here k is in the reciprocal axes of the conventional cell."], "on_the_method": {"known_error": "On compounds with a large volume per atom in our tests, it missed measured formation enthalpies by 0.06 eV per atom and volumes by 1.7% on average. Its competing phases and elements may have used any of our builds. Put on one zero, their energies agreed within 0.13 meV per atom in nine of ten, but about one magnetic run in fifty ended in another state."}}, "run_times": {"relaxation_and_ground_state": ["The learned potential PET-MAD, first guess at the structure, which DFT may not use (10 atoms): 12 s on 4 vCPUs (AMD EPYC).", "Our DFT code, r²SCAN+rVV10 single point, 3 runs (10 atoms, 3×3×3 k-mesh): from 8 s to 20 s (spin-polarised) on 4 vCPUs (Intel Xeon), summing to 43 s.", "Our DFT code, r²SCAN+rVV10 relaxation, 5 runs (10 atoms): from 12 s (3×3×3 k-mesh, 2 steps) to 37 s (3×3×3 k-mesh, 10 steps) on 4 vCPUs (Intel Xeon), summing to 1.7 min.", "Our DFT code, r²SCAN+rVV10 relaxation (10 atoms, 5×5×5 k-mesh, 2 steps): 12 s on 16 vCPUs (Intel Xeon).", "Our DFT code, r²SCAN+rVV10 single point with band energies (10 atoms, 3×3×3 k-mesh, bands at 47 k-points): 7 s on 16 vCPUs (Intel Xeon).", "Our DFT code, r²SCAN+rVV10 single point with band energies, 2 runs (10 atoms, 3×3×3 k-mesh): 14 s (bands at 15 k-points) and 26 s (bands at 36 k-points) on 4 vCPUs (Intel Xeon).", "Our DFT code, r²SCAN+rVV10+SOC single point with band energies, 2 runs (10 atoms, 3×3×3 k-mesh): 13 s (bands at 11 k-points) and 20 s (with a search for the band edges over many further k-points) on 16 vCPUs (Intel Xeon).", "Together these used 27 vCPU-minutes."]}}